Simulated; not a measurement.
{"formula": "AgSbO3", "space_group": "C2/m", "property": "phonon spectrum", "method": {"name": "harmonic phonons by finite displacements in r²SCAN", "program": "The DFT code for the forces and phonopy 4.13 for the interpolation, with our own scripts for the force constants and sums", "known_error": "In our tests of r²SCAN on insulators without moments, the highest optical frequency at Γ, without any longitudinal shift, was typically 1.3% from the measured one (91 crystals) and the entropy at 298 K 1.2% (62), with nine in ten within about 6 and 4%, but one soft polar mode was 30% too low."}, "notes": ["The force constants are from frozen waves at 6 distinct wavevectors, on a superlattice that is at least 10 Å across.", "The LO–TO splitting is from Born charges and ε∞ found by perturbation theory with r²SCAN.", "The optical frequencies at Γ are without the shift of the longitudinal modes.", "The sums over the modes are given whether or not the crystal survives to each temperature, and leave out anharmonicity and thermal expansion.", "An instability between the calculated wavevectors could be missed, as could a weak one to a uniform strain.", "The Debye temperature is that of a Debye spectrum with the same mean frequency, and can lie far from the usual one, which rests on the sound waves.", "Wavevectors q are in the reciprocal axes of the conventional cell. After ≡ comes the shortest equivalent one.", "The values leave out spin–orbit coupling.", "The remaining notes are on the crystal's structure and ground state.", "r²SCAN puts Cu's and Ag's filled d levels too high, so such a compound's gap is typically 0.8 to 1.5 eV too narrow, and can close."], "caution": "Some of these results are doubtful; see the notes after them.", "structure": {"cell": {"a": 5.392, "b": 9.199, "c": 6.249, "beta": 114.16}, "sites": [["Ag", "4i", 0.2124, 0, 0.4089], ["Sb", "4g", 0, 0.3303, 0], ["O", "4i", 0.2931, 0, 0.8045], ["O", "8j", 0.2157, 0.3104, 0.8068]], "relaxed_in": "r²SCAN", "starting_structure": "a calculated one from the Open Quantum Materials Database"}, "values": {"has_imaginary_modes": false, "highest_frequency_cm-1": 669, "optical_frequencies_at_gamma_cm-1": [63, 66, 95, 95, 122, 126, 148, 190, 231, 280, 288, 295, 308, 312, 330, 474, 486, 500, 507, 537, 542, 574, 596, 631, 648, 653, 653], "highest_longitudinal_frequency_at_gamma_cm-1": 656, "frequencies_at_zone_boundary_cm-1": {"q = (0, 0, 1/2)": [18, 32, 52, 68, 89, 96, 107, 115, 129, 146, 195, 240, 282, 290, 292, 301, 314, 327, 486, 494, 501, 508, 529, 548, 594, 626, 649, 652, 652, 657], "q = (1, 0, 1/2) ≡ (0, 1, 1/2)": [43, 50, 64, 66, 73, 94, 113, 122, 156, 196, 211, 234, 238, 257, 269, 280, 350, 359, 500, 506, 529, 542, 545, 569, 583, 602, 614, 647, 652, 667], "q = (1, 0, 0) ≡ (0, 1, 0)": [46, 48, 60, 71, 89, 96, 119, 124, 139, 198, 205, 228, 243, 253, 263, 280, 352, 358, 488, 502, 511, 538, 550, 560, 580, 618, 631, 646, 659, 665], "q = (1/2, 1/2, 0)": [55, 58, 63, 73, 87, 92, 109, 118, 150, 194, 209, 221, 247, 263, 268, 279, 334, 372, 490, 504, 523, 542, 543, 566, 573, 612, 644, 649, 652, 655], "q = (1/2, 1/2, 1/2)": [57, 58, 61, 66, 96, 101, 105, 116, 133, 194, 211, 224, 246, 266, 272, 279, 331, 369, 487, 489, 507, 544, 545, 575, 576, 619, 639, 646, 654, 656]}, "dispersion_cm-1": {"(ζ, 0, 0)": {"ζ = 0": [0, 0, 0, 63, 79, 95, 95, 122, 130, 148, 190, 231, 280, 288, 295, 308, 312, 360, 487, 496, 500, 507, 537, 561, 596, 631, 648, 648, 653, 653], "ζ = 1/2*": [59, 61, 64, 67, 95, 105, 109, 129, 143, 174, 209, 221, 240, 261, 283, 302, 306, 378, 480, 520, 525, 527, 552, 559, 578, 613, 644, 646, 650, 658], "ζ = 1": [46, 48, 60, 71, 89, 96, 119, 124, 139, 198, 205, 228, 243, 253, 263, 280, 352, 358, 488, 502, 511, 538, 550, 560, 580, 618, 631, 646, 659, 665]}, "(0, ζ, 0)": {"ζ = 0": [0, 0, 0, 63, 66, 95, 103, 122, 126, 148, 190, 231, 280, 288, 308, 312, 330, 332, 474, 487, 500, 533, 542, 574, 596, 631, 635, 653, 653, 656], "ζ = 1/2*": [15, 36, 61, 75, 77, 86, 117, 120, 136, 148, 199, 231, 266, 274, 281, 301, 341, 347, 479, 501, 503, 540, 546, 557, 592, 627, 632, 649, 656, 661], "ζ = 1": [46, 48, 60, 71, 89, 96, 119, 124, 139, 198, 205, 228, 243, 253, 263, 280, 352, 358, 488, 502, 511, 538, 550, 560, 580, 618, 631, 646, 659, 665]}, "(0, 0, ζ)": {"ζ = 0": [0, 0, 0, 63, 70, 95, 95, 122, 147, 148, 190, 231, 280, 288, 295, 308, 312, 331, 482, 487, 500, 507, 537, 545, 596, 631, 648, 649, 653, 653], "ζ = 1/4*": [12, 20, 61, 62, 66, 93, 96, 126, 139, 147, 192, 235, 281, 289, 294, 305, 313, 329, 486, 488, 501, 508, 533, 547, 595, 629, 648, 651, 652, 655], "ζ = 1/2": [18, 32, 52, 68, 89, 96, 107, 115, 129, 146, 195, 240, 282, 290, 292, 301, 314, 327, 486, 494, 501, 508, 529, 548, 594, 626, 649, 652, 652, 657]}}, "density_of_states": {"bin_width_cm-1": 40, "percent_of_modes": [1, 13, 11, 6, 3, 7, 8, 6, 3, 2, 0, 0, 9, 9, 6, 6, 11]}, "mean_frequency_cm-1": 337, "mean_frequency_by_element_cm-1": {"Ag": 87, "Sb": 232, "O": 455}, "debye_temperature_of_the_mean_frequency_K": 646, "widest_gap_cm-1": 94, "branch_groups": [{"branches": 18, "range_cm-1": [0, 380], "kinetic_energy_percent": {"O": 38, "Ag": 33, "Sb": 29}}, {"branches": 12, "range_cm-1": [474, 669], "kinetic_energy_percent": {"O": 94}}], "zero_point_energy_meV_per_atom": 62.6, "vibrational_free_energy_meV_per_atom": {"50 K": 62, "100 K": 59, "200 K": 46, "298 K": 26, "600 K": -73, "1000 K": -260}, "vibrational_entropy_J_per_K_mol_atoms": {"50 K": 3.0, "100 K": 7.9, "200 K": 16.5, "298 K": 23.5, "600 K": 38.5, "1000 K": 50.7}, "isochoric_heat_capacity_J_per_K_mol_atoms": {"50 K": 5.0, "100 K": 9.4, "200 K": 15.6, "298 K": 19.3, "600 K": 23.2, "1000 K": 24.3}, "isochoric_specific_heat_at_298_K_J_per_g_K": 0.348, "mean_on_site_force_constant_N_per_m": {"Ag": 61, "Sb": 559, "O": 224}, "rms_displacement_along_one_axis_at_298_K_Å": null, "rms_displacement_along_one_axis_at_0_K_Å": null, "rms_displacement_by_axis_at_298_K_Å": null}, "ground_state": {"method": "r²SCAN", "program": "dft", "energy_above_hull_meV_per_atom": 10, "magnetic_order": "none"}, "notes_on_the_results": {"notes": ["No mode is imaginary at the wavevectors that were calculated. Between them the interpolation dips to 12i cm⁻¹ in a few modes, which is probably its own error. Calculated directly at q = (0, 1/3, 0), where it gave 12i, the lowest mode is 15 cm⁻¹.", "The zone's boundary is listed only where a wave doubles the cell. The softest mode there has 49% of its kinetic energy on Ag, 37% on Sb and 14% on O, and moves the atoms mostly along b. Ag moves furthest.", "The displacements are unsettled and may be far off, and the sums at 50 to 200 K are less sure than the rest, since they rest on the longest waves, which the interpolation makes too soft.", "The dispersion's lines are in the reciprocal axes of the conventional cell, and run from Γ up to the wave that doubles the primitive cell. A point with * is interpolated, which is least sure for the lowest branches, and can make a real mode imaginary. At ζ = 0 the longitudinal modes have their shift for that direction. Here the interpolation may well make the lowest modes too soft.", "The remaining notes are on the crystal's structure and ground state.", "The crystal lies 10 meV per atom above another structure of this formula, a measured one (COD 4336321) in space group Fd-3m."]}, "run_times": {"this_property": ["r²SCAN single point, 86 runs: from 9 s (10 atoms, 504 k-points) to 3.6 min (60 atoms, 70 k-points) on 16 vCPUs, summing to 69 min.", "r²SCAN DFPT permittivity and Born charges with their ground state (10 atoms, 294 k-points, 900-point k-mesh for the density and further k-points of its own for the field's response): 5.9 min on 16 vCPUs (Intel Xeon).", "phonopy, phonon spectrum and thermal properties from given force constants (10 atoms): 3 s on 4 vCPUs (Intel Xeon).", "phonopy, phonon density of states from given force constants (10 atoms): 2 s on 4 vCPUs (Intel Xeon).", "phonopy, phonon dispersion from given force constants (10 atoms): 1 s on 4 vCPUs (Intel Xeon).", "Together these used 20 vCPU-hours."]}}